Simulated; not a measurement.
{"formula": "NbMn2Ni9", "space_group": "P4/mmm", "property": "relaxed structure and formation energy", "method": {"name": "r²SCAN", "program": "dft", "known_error": "On magnetic metals in our tests, it missed measured formation enthalpies by 0.08 eV per atom and volumes by 2% on average. Its competing phases and elements may have used any of our builds. Put on one zero, their energies agreed within 0.13 meV per atom in nine of ten, but about one magnetic run in fifty ended in another state."}, "notes": ["A learned potential took the relaxation's first steps, and DFT finished it. No distortion of lower symmetry was looked for, except any that an order of spins or orbitals brings, so the crystal may be unstable against one.", "The hull is built from a list of measured and predicted phases of these elements, in the same method. Most of those were relaxed by a learned potential and then loosely by DFT, which in a few left the potential's cell as it was.", "In our tests the cohesive energies of 22 transition metals missed by 0.4 eV per atom on average, and a compound carries its elements' errors in proportion.", "The states at the Fermi level are averaged over about 0.1 eV.", "A label such as Ni1 counts that element's sites, in the structure's order.", "The formation energy is relative to bcc Nb, antiferromagnetic δ-Mn (lower in r²SCAN than its usual form) and ferromagnetic fcc Ni.", "Our list of phases has no other structure of this formula, so none was compared.", "r²SCAN can give a metal moments that are too large, or that the real one lacks, and can choose the wrong order."], "caution": "Some of these results are doubtful; see the notes after them.", "structure": {"cell": {"a": 3.588, "c": 10.734}, "sites": [["Nb", "1a", 0, 0, 0], ["Mn", "2g", 0, 0, 0.3387], ["Ni", "1c", 0.5, 0.5, 0], ["Ni", "2e", 0, 0.5, 0.5], ["Ni", "2h", 0.5, 0.5, 0.334], ["Ni", "4i", 0, 0.5, 0.17]], "relaxed_in": "r²SCAN", "before_relaxation": {"source": "a calculated one from the Alexandria database", "space_group": "P4/mmm", "cell": {"a": 3.617, "c": 10.791}, "sites": [["Nb", "1a", 0, 0, 0], ["Mn", "2g", 0, 0, 0.3396], ["Ni", "1c", 0.5, 0.5, 0], ["Ni", "2e", 0, 0.5, 0.5], ["Ni", "2h", 0.5, 0.5, 0.3345], ["Ni", "4i", 0, 0.5, 0.1706]]}}, "values": {"formation_energy_eV_per_atom": -0.214, "energy_above_hull_meV_per_atom": 15, "cohesive_energy_eV_per_atom": 4.78, "band_gap_eV": 0.0, "states_at_fermi_level_per_eV_per_atom": 0.52, "unenhanced_sommerfeld_coefficient_mJ_per_K2_per_mol_of_atoms": 1.23, "density_g_per_cm3": 8.78, "volume_Å3_per_atom": 11.52, "magnetic_order": "ferromagnetic", "kind_of_order_is_decided_in_this_method": false, "net_moment_μB_per_formula_unit": 11.28, "dimensions_of_bonding": 3, "is_polar": false, "nearest_neighbours_Å": {"Mn–Ni": 2.49, "Ni–Ni": 2.51, "Nb–Ni": 2.54}, "neighbours": {"Nb": "12 Ni (4 at 2.54 and 8 at 2.56 Å) [cuboctahedron]", "Mn": "12 Ni (4 at 2.49, 4 at 2.54 and 4 at 2.55 Å) [cuboctahedron]", "Ni1": "4 Nb at 2.54 Å and 8 Ni at 2.56 Å [cuboctahedron]", "Ni2": "4 Mn at 2.49 Å and 8 Ni (4 at 2.53 and 4 at 2.54 Å) [cuboctahedron]", "Ni3": "8 Ni (4 at 2.51 and 4 at 2.53 Å) and 4 Mn at 2.54 Å [cuboctahedron]", "Ni4": "8 Ni (2 at 2.51, 4 at 2.54 and 2 at 2.56 Å), 2 Mn at 2.55 Å and 2 Nb at 2.56 Å [cuboctahedron]"}, "shortest_distances_of_other_pairs_Å": {"Mn–Mn": 3.46, "Nb–Nb": 3.59, "Nb–Mn": 3.64}, "lowest_mixture_of_other_formulas": [{"formula": "MnNi3", "space_group": "Pm-3m", "share_of_atoms": 0.667, "formation_energy_eV_per_atom": -0.203, "structure_is_from": "the Materials Project"}, {"formula": "NbNi3", "space_group": "Pmmn", "share_of_atoms": 0.333, "formation_energy_eV_per_atom": -0.281, "structure_is_from": "the Materials Project"}], "energy_above_that_mixture_meV_per_atom": 15}, "notes_on_the_results": {"notes": ["The relaxed crystal is itself among the listed phases, one from Alexandria.", "The magnetic order is undecided, since the lowest states are too close to rank with confidence."]}, "run_times": {"relaxation_and_ground_state": ["The learned potential PET-OMat, first guess at the structure, which DFT may not use (12 atoms): 13 s on 4 vCPUs (AMD EPYC).", "r²SCAN single point, 3 runs (12 atoms, spin-polarised): from 17 s (100 k-points) to 87 s (784 k-points) on 4 vCPUs, summing to 2.1 min.", "r²SCAN relaxation (12 atoms, 288 k-points, spin-polarised, 5 steps): 63 s on 4 vCPUs (Intel Xeon Platinum 8259CL).", "r²SCAN single point, 3 runs (12 atoms, 256 k-points, spin-polarised, light settings): 18 to 38 s each on 4 vCPUs (Intel Xeon), summing to 77 s.", "r²SCAN single point, 12 runs (spin-polarised): from 12 s (24 atoms, 128 k-points, light settings) to 56 s (48 atoms, 64 k-points, light settings) on 16 vCPUs (AMD EPYC), summing to 5.1 min.", "r²SCAN single point with band energies (12 atoms, 784 k-points, bands at 170 k-points, spin-polarised): 54 s on 4 vCPUs (AMD EPYC 9R45).", "Together these used 1.7 vCPU-hours."]}}